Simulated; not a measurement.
{"material": "amorphous Ba₂Nb₂O₇ on GaN", "family": "amorphous insulators on GaN and silicon carbide", "design": {"channel": "GaN", "host": "Ba", "guest": "Nb", "share": 0.5, "nitrogen": 0}, "what": "one periodic stack of amorphous Ba₂Nb₂O₇ and GaN(0001), with two interfaces", "formula": "Ba18Ga120Nb18H18N120O72", "method": "Quenched from the melt with the learned potential PET-MAD, and partly relaxed in r²SCAN with the channel's inner planes held. The barriers use this stack's line-up, HSE06 edges for the channel, and dielectric-dependent PBE0 edges for the vibrating glass. The channel is two mirrored halves, whose backs are capped with hydrogen and face each other across a gap.", "check_against_measurements": {"summary": "Barriers for holes were compared with 18 photoemission values from three groups, mostly of simple oxides on GaN. A change of insulator within one group's values was 0.63 eV off, against 1.03 eV for predicting no change, but among the metal oxides alone it was hardly better than predicting no change. Barriers for electrons failed the same check (1.6 eV off, no better than no change), and oxynitrides, the interface's own dipole and the other properties are unchecked.", "properties": {"barrier for holes": {"bar": "missed, with an error in a change of 0.63 eV, where 0.5 was allowed and predicting no change gives 1.03", "least_change_taken_as_resolved": "0.65 eV"}}, "failed": {"barrier for electrons": "an error in a change of 1.63 eV, against a bar of 0.50 and 1.60 for predicting no change"}}, "known_limit": "Against 12 measured cases on GaN and SiC, ten of this method's conduction edges were within about 0.8 eV, as often high as low. MgO's was about 3 eV too low, and that of an oxide of Al and Ti 1.5 eV too high. So a change in the barrier for electrons between insulators was no better than predicting none.", "caveats": ["By our own rule, a cell is partly crystallised if its cations' strongest Bragg peak is over half a perfect crystal's. Glassy ones have 0.15 to 0.4 of it, and some lie between.", "The hybrid's gaps of these glasses can miss those of real films by about 2 eV either way. Silica's is 9.9 eV against a measured 8.9 (Afanas'ev and Stesmans, 2000), and MgO's barriers on GaN are 2.3 eV for holes and 0.1 for electrons, against a measured 1.2 and 2.8 (Supardan and colleagues, 2019)."], "quench_ps": 13.8, "partly_crystallised": false, "strongest_bragg_peak_of_the_cations": 0.247, "barriers_ev": {"electrons": 2.323, "holes": 0.515}, "r2scan_gap_at_one_k_point_ev": 1.234, "largest_force_left_ev_angstrom": 0.147, "structure_from_learned_potential": {"lattice_angstrom": [[9.567, 5.524, 0.0], [-9.567, 5.524, 0.0], [0.0, 0.0, 51.362]], "sites_fractional": [["Ga", 0.0274, 0.5121, 0.5462], ["Ga", 0.1687, 0.8451, 0.5446], ["Ga", 0.9823, 0.9859, 0.5436], ["Ga", 0.1792, 0.3502, 0.5518], ["Ga", 0.3189, 0.6577, 0.5449], ["Ga", 0.3284, 0.1614, 0.5459], ["Ga", 0.5038, 0.5099, 0.5431], ["Ga", 0.6863, 0.8356, 0.5457], ["Ga", 0.5037, 0.0007, 0.5482], ["Ga", 0.6674, 0.3401, 0.5485], ["Ga", 0.8382, 0.6881, 0.5464], ["Ga", 0.8467, 0.1754, 0.5489], ["N", 0.172, 0.6842, 0.5314], ["N", 0.3415, 0.0045, 0.5331], ["N", 0.1583, 0.1624, 0.5365], ["N", 0.3355, 0.5022, 0.5325], ["N", 0.5042, 0.8285, 0.5374], ["N", 0.4983, 0.3347, 0.5344], ["N", 0.6697, 0.6672, 0.5312], ["N", 0.8307, 0.0101, 0.532], ["N", 0.6723, 0.1727, 0.5368], ["N", 0.8444, 0.5114, 0.5389], ["N", 0.0045, 0.8361, 0.5309], ["N", 0.0088, 0.3385, 0.5342], ["Ga", 0.1669, 0.6688, 0.4945], ["Ga", 0.3346, 0.0005, 0.4955], ["Ga", 0.1653, 0.1672, 0.4971], ["Ga", 0.3321, 0.4989, 0.4952], ["Ga", 0.5007, 0.8326, 0.4969], ["Ga", 0.4997, 0.3328, 0.496], ["Ga", 0.6671, 0.6669, 0.4942], ["Ga", 0.8329, 0.002, 0.4949], ["Ga", 0.6681, 0.1674, 0.4973], ["Ga", 0.8353, 0.5018, 0.4972], ["Ga", 0.0007, 0.8334, 0.4942], ["Ga", 0.0015, 0.333, 0.4965], ["N", 0.0, 0.5, 0.4832], ["N", 0.1667, 0.8333, 0.4832], ["N", 0.0, 0.0, 0.4832], ["N", 0.1667, 0.3333, 0.4832], ["N", 0.3333, 0.6667, 0.4832], ["N", 0.3333, 0.1667, 0.4832], ["N", 0.5, 0.5, 0.4832], ["N", 0.6667, 0.8333, 0.4832], ["N", 0.5, 0.0, 0.4832], ["N", 0.6667, 0.3333, 0.4832], ["N", 0.8333, 0.6667, 0.4832], ["N", 0.8333, 0.1667, 0.4832], ["Ga", 0.0, 0.5, 0.4451], ["Ga", 0.1667, 0.8333, 0.4451], ["Ga", 0.0, 0.0, 0.4451], ["Ga", 0.1667, 0.3333, 0.4451], ["Ga", 0.3333, 0.6667, 0.4451], ["Ga", 0.3333, 0.1667, 0.4451], ["Ga", 0.5, 0.5, 0.4451], ["Ga", 0.6667, 0.8333, 0.4451], ["Ga", 0.5, 0.0, 0.4451], ["Ga", 0.6667, 0.3333, 0.4451], ["Ga", 0.8333, 0.6667, 0.4451], ["Ga", 0.8333, 0.1667, 0.4451], ["N", 0.1667, 0.6667, 0.4327], ["N", 0.3333, 1.0, 0.4327], ["N", 0.1667, 0.1667, 0.4327], ["N", 0.3333, 0.5, 0.4327], ["N", 0.5, 0.8333, 0.4327], ["N", 0.5, 0.3333, 0.4327], ["N", 0.6667, 0.6667, 0.4327], ["N", 0.8333, 1.0, 0.4327], ["N", 0.6667, 0.1667, 0.4327], ["N", 0.8333, 0.5, 0.4327], ["N", 0.0, 0.8333, 0.4327], ["N", 1.0, 0.3333, 0.4327], ["Ga", 0.1667, 0.6667, 0.3946], ["Ga", 0.3333, 1.0, 0.3946], ["Ga", 0.1667, 0.1667, 0.3946], ["Ga", 0.3333, 0.5, 0.3946], ["Ga", 0.5, 0.8333, 0.3946], ["Ga", 0.5, 0.3333, 0.3946], ["Ga", 0.6667, 0.6667, 0.3946], ["Ga", 0.8333, 1.0, 0.3946], ["Ga", 0.6667, 0.1667, 0.3946], ["Ga", 0.8333, 0.5, 0.3946], ["Ga", 0.0, 0.8333, 0.3946], ["Ga", 1.0, 0.3333, 0.3946], ["N", 0.0, 0.5, 0.3821], ["N", 0.1667, 0.8333, 0.3821], ["N", 0.0, 0.0, 0.3821], ["N", 0.1667, 0.3333, 0.3821], ["N", 0.3333, 0.6667, 0.3821], ["N", 0.3333, 0.1667, 0.3821], ["N", 0.5, 0.5, 0.3821], ["N", 0.6667, 0.8333, 0.3821], ["N", 0.5, 0.0, 0.3821], ["N", 0.6667, 0.3333, 0.3821], ["N", 0.8333, 0.6667, 0.3821], ["N", 0.8333, 0.1667, 0.3821], ["Ga", 0.0, 0.5, 0.344], ["Ga", 0.1667, 0.8333, 0.344], ["Ga", 0.0, 0.0, 0.344], ["Ga", 0.1667, 0.3333, 0.344], ["Ga", 0.3333, 0.6667, 0.344], ["Ga", 0.3333, 0.1667, 0.344], ["Ga", 0.5, 0.5, 0.344], ["Ga", 0.6667, 0.8333, 0.344], ["Ga", 0.5, 0.0, 0.344], ["Ga", 0.6667, 0.3333, 0.344], ["Ga", 0.8333, 0.6667, 0.344], ["Ga", 0.8333, 0.1667, 0.344], ["N", 0.1667, 0.6667, 0.3315], ["N", 0.3333, 1.0, 0.3315], ["N", 0.1667, 0.1667, 0.3315], ["N", 0.3333, 0.5, 0.3315], ["N", 0.5, 0.8333, 0.3315], ["N", 0.5, 0.3333, 0.3315], ["N", 0.6667, 0.6667, 0.3315], ["N", 0.8333, 1.0, 0.3315], ["N", 0.6667, 0.1667, 0.3315], ["N", 0.8333, 0.5, 0.3315], ["N", 0.0, 0.8333, 0.3315], ["N", 1.0, 0.3333, 0.3315], ["H", 0.3333, 1.0, 0.3117], ["H", 0.1667, 0.1667, 0.3117], ["H", 0.3333, 0.5, 0.3117], ["H", 0.5, 0.8333, 0.3117], ["H", 0.6667, 0.6667, 0.3117], ["H", 0.6667, 0.1667, 0.3117], ["H", 0.8333, 0.5, 0.3117], ["H", 0.0, 0.8333, 0.3117], ["H", 1.0, 0.3333, 0.3117], ["Ga", 0.0039, 0.5021, 0.9998], ["Ga", 0.1643, 0.8332, 0.0011], ["Ga", 0.9963, 0.9982, 0.0002], ["Ga", 0.1706, 0.3374, 0.0022], ["Ga", 0.3332, 0.6698, 0.0007], ["Ga", 0.3339, 0.1683, 0.0073], ["Ga", 0.4987, 0.5011, 0.0003], ["Ga", 0.6619, 0.8303, 0.9991], ["Ga", 0.5028, 0.0012, 0.9998], ["Ga", 0.6725, 0.3347, 0.9997], ["Ga", 0.8302, 0.6627, 0.9993], ["Ga", 0.8349, 0.1657, 0.9995], ["N", 0.1669, 0.6691, 0.0135], ["N", 0.3347, 0.0005, 0.0122], ["N", 0.1654, 0.1655, 0.0135], ["N", 0.3355, 0.5036, 0.0129], ["N", 0.5, 0.8358, 0.0131], ["N", 0.5031, 0.3345, 0.0127], ["N", 0.6654, 0.6663, 0.0123], ["N", 0.8293, 0.9971, 0.0122], ["N", 0.6689, 0.1673, 0.0118], ["N", 0.8365, 0.5005, 0.0125], ["N", 0.9964, 0.832, 0.012], ["N", 0.0007, 0.3336, 0.0125], ["Ga", 0.1666, 0.6663, 0.0509], ["Ga", 0.3338, 0.998, 0.0513], ["Ga", 0.1646, 0.1661, 0.0518], ["Ga", 0.3342, 0.5013, 0.0509], ["Ga", 0.5005, 0.8335, 0.0506], ["Ga", 0.5027, 0.3356, 0.0513], ["Ga", 0.6671, 0.6675, 0.0503], ["Ga", 0.8319, 0.9993, 0.0503], ["Ga", 0.6674, 0.1668, 0.0502], ["Ga", 0.8345, 0.5007, 0.0504], ["Ga", 0.9988, 0.8326, 0.0504], ["Ga", 0.9993, 0.3336, 0.0506], ["N", 0.0, 0.5, 0.063], ["N", 0.1667, 0.8333, 0.063], ["N", 0.0, 0.0, 0.063], ["N", 0.1667, 0.3333, 0.063], ["N", 0.3333, 0.6667, 0.063], ["N", 0.3333, 0.1667, 0.063], ["N", 0.5, 0.5, 0.063], ["N", 0.6667, 0.8333, 0.063], ["N", 0.5, 0.0, 0.063], ["N", 0.6667, 0.3333, 0.063], ["N", 0.8333, 0.6667, 0.063], ["N", 0.8333, 0.1667, 0.063], ["Ga", 0.0, 0.5, 0.1011], ["Ga", 0.1667, 0.8333, 0.1011], ["Ga", 0.0, 0.0, 0.1011], ["Ga", 0.1667, 0.3333, 0.1011], ["Ga", 0.3333, 0.6667, 0.1011], ["Ga", 0.3333, 0.1667, 0.1011], ["Ga", 0.5, 0.5, 0.1011], ["Ga", 0.6667, 0.8333, 0.1011], ["Ga", 0.5, 0.0, 0.1011], ["Ga", 0.6667, 0.3333, 0.1011], ["Ga", 0.8333, 0.6667, 0.1011], ["Ga", 0.8333, 0.1667, 0.1011], ["N", 0.1667, 0.6667, 0.1136], ["N", 0.3333, 1.0, 0.1136], ["N", 0.1667, 0.1667, 0.1136], ["N", 0.3333, 0.5, 0.1136], ["N", 0.5, 0.8333, 0.1136], ["N", 0.5, 0.3333, 0.1136], ["N", 0.6667, 0.6667, 0.1136], ["N", 0.8333, 1.0, 0.1136], ["N", 0.6667, 0.1667, 0.1136], ["N", 0.8333, 0.5, 0.1136], ["N", 0.0, 0.8333, 0.1136], ["N", 1.0, 0.3333, 0.1136], ["Ga", 0.1667, 0.6667, 0.1517], ["Ga", 0.3333, 1.0, 0.1517], ["Ga", 0.1667, 0.1667, 0.1517], ["Ga", 0.3333, 0.5, 0.1517], ["Ga", 0.5, 0.8333, 0.1517], ["Ga", 0.5, 0.3333, 0.1517], ["Ga", 0.6667, 0.6667, 0.1517], ["Ga", 0.8333, 1.0, 0.1517], ["Ga", 0.6667, 0.1667, 0.1517], ["Ga", 0.8333, 0.5, 0.1517], ["Ga", 0.0, 0.8333, 0.1517], ["Ga", 1.0, 0.3333, 0.1517], ["N", 0.0, 0.5, 0.1642], ["N", 0.1667, 0.8333, 0.1642], ["N", 0.0, 0.0, 0.1642], ["N", 0.1667, 0.3333, 0.1642], ["N", 0.3333, 0.6667, 0.1642], ["N", 0.3333, 0.1667, 0.1642], ["N", 0.5, 0.5, 0.1642], ["N", 0.6667, 0.8333, 0.1642], ["N", 0.5, 0.0, 0.1642], ["N", 0.6667, 0.3333, 0.1642], ["N", 0.8333, 0.6667, 0.1642], ["N", 0.8333, 0.1667, 0.1642], ["Ga", 0.0, 0.5, 0.2023], ["Ga", 0.1667, 0.8333, 0.2023], ["Ga", 0.0, 0.0, 0.2023], ["Ga", 0.1667, 0.3333, 0.2023], ["Ga", 0.3333, 0.6667, 0.2023], ["Ga", 0.3333, 0.1667, 0.2023], ["Ga", 0.5, 0.5, 0.2023], ["Ga", 0.6667, 0.8333, 0.2023], ["Ga", 0.5, 0.0, 0.2023], ["Ga", 0.6667, 0.3333, 0.2023], ["Ga", 0.8333, 0.6667, 0.2023], ["Ga", 0.8333, 0.1667, 0.2023], ["N", 0.1667, 0.6667, 0.2147], ["N", 0.3333, 1.0, 0.2147], ["N", 0.1667, 0.1667, 0.2147], ["N", 0.3333, 0.5, 0.2147], ["N", 0.5, 0.8333, 0.2147], ["N", 0.5, 0.3333, 0.2147], ["N", 0.6667, 0.6667, 0.2147], ["N", 0.8333, 1.0, 0.2147], ["N", 0.6667, 0.1667, 0.2147], ["N", 0.8333, 0.5, 0.2147], ["N", 0.0, 0.8333, 0.2147], ["N", 1.0, 0.3333, 0.2147], ["H", 0.3333, 1.0, 0.2346], ["H", 0.1667, 0.1667, 0.2346], ["H", 0.3333, 0.5, 0.2346], ["H", 0.5, 0.8333, 0.2346], ["H", 0.6667, 0.6667, 0.2346], ["H", 0.6667, 0.1667, 0.2346], ["H", 0.8333, 0.5, 0.2346], ["H", 0.0, 0.8333, 0.2346], ["H", 1.0, 0.3333, 0.2346], ["O", 0.7115, 0.9936, 0.686], ["Nb", 0.46, 0.3532, 0.5925], ["Nb", 0.5029, 0.8564, 0.9438], ["Nb", 0.0328, 0.196, 0.9479], ["Ba", 0.3629, 0.1721, 0.7612], ["Ba", 0.53, 0.5794, 0.7274], ["O", 0.5603, 0.3285, 0.9191], ["Ba", 0.4406, 0.0966, 0.831], ["O", 0.8555, 0.1329, 0.8793], ["O", 0.3171, 0.8435, 0.8], ["O", 0.0779, 0.1204, 0.9181], ["Ba", 0.0805, 0.1076, 0.6052], ["Nb", 0.6388, 0.4771, 0.9459], ["O", 0.1844, 0.3222, 0.9665], ["O", 0.6368, 0.4722, 0.7603], ["O", 0.1757, 0.5372, 0.571], ["O", 0.0161, 0.8771, 0.8162], ["O", 0.1011, 0.3905, 0.8672], ["O", 0.266, 0.3387, 0.5832], ["O", 0.8633, 0.1737, 0.9635], ["Nb", 0.0472, 0.9671, 0.8507], ["O", 0.999, 0.0219, 0.965], ["O", 0.7912, 0.455, 0.875], ["O", 0.5156, 0.8503, 0.6403], ["O", 0.8336, 0.7445, 0.719], ["O", 0.7238, 0.1255, 0.7335], ["O", 0.898, 0.1871, 0.5832], ["O", 0.5289, 0.754, 0.8112], ["O", 0.0131, 0.3084, 0.92], ["O", 0.3239, 0.3723, 0.6896], ["Ba", 0.0546, 0.7257, 0.777], ["O", 0.2451, 0.7603, 0.616], ["O", 0.2288, 0.5982, 0.7069], ["Ba", 0.3464, 0.3846, 0.8363], ["O", 0.4949, 0.4742, 0.9646], ["O", 0.4688, 0.9719, 0.5836], ["Ba", 0.8975, 0.0233, 0.7284], ["O", 0.9101, 0.858, 0.8734], ["O", 0.5783, 0.5623, 0.8661], ["O", 0.1618, 0.8378, 0.9649], ["O", 0.6254, 0.8152, 0.9637], ["O", 0.7976, 0.6355, 0.964], ["O", 0.6909, 0.5882, 0.9152], ["Ba", 0.2269, 0.7598, 0.6658], ["Nb", 0.1764, 0.3674, 0.6714], ["Nb", 0.0737, 0.4707, 0.723], ["O", 0.3259, 0.7832, 0.9229], ["O", 0.3393, 0.7327, 0.852], ["Nb", 0.3045, 0.9337, 0.6024], ["O", 0.5665, 0.3977, 0.817], ["O", 0.349, 0.1552, 0.5824], ["O", 0.3441, 0.423, 0.7659], ["O", 0.2254, 0.5246, 0.8074], ["O", 0.0777, 0.3156, 0.7417], ["O", 0.9632, 0.671, 0.6745], ["Ba", 0.6666, 0.8727, 0.8575], ["O", 0.5679, 0.8343, 0.7323], ["O", 0.9592, 0.0598, 0.8325], ["Nb", 0.1593, 0.6937, 0.9454], ["O", 0.1953, 0.9381, 0.8629], ["Nb", 0.6771, 0.404, 0.7899], ["Ba", 0.307, 0.108, 0.9025], ["O", 0.4556, 0.3766, 0.6267], ["Nb", 0.6248, 0.4469, 0.8828], ["Ba", 0.6266, 0.9871, 0.7824], ["Nb", 0.0388, 0.2309, 0.8864], ["Ba", 0.8457, 0.3393, 0.6107], ["Nb", 0.5651, 0.9885, 0.7192], ["O", 0.6137, 0.9433, 0.9159], ["O", 0.3315, 0.6941, 0.9656], ["Ba", 0.4649, 0.2549, 0.6678], ["O", 0.8698, 0.008, 0.7786], ["O", 0.0448, 0.6837, 0.9185], ["Ba", 0.7403, 0.2232, 0.9221], ["O", 0.5125, 0.0048, 0.9632], ["O", 0.0724, 0.2538, 0.7944], ["O", 0.4738, 0.0042, 0.6836], ["O", 0.0407, 0.529, 0.9646], ["O", 0.022, 0.3387, 0.6932], ["O", 0.149, 0.8821, 0.5795], ["O", 0.6637, 0.4748, 0.6938], ["Nb", 0.3511, 0.7152, 0.8169], ["O", 0.6819, 0.1817, 0.6433], ["Nb", 0.8453, 0.6045, 0.7023], ["Nb", 0.0378, 0.0451, 0.7954], ["O", 0.6365, 0.3512, 0.5845], ["Ba", 0.3719, 0.6176, 0.6105], ["Nb", 0.179, 0.4096, 0.7738], ["O", 0.5948, 0.21, 0.7857], ["Nb", 0.6077, 0.0086, 0.6594], ["O", 0.9381, 0.531, 0.7247], ["O", 0.3061, 0.0246, 0.6327], ["O", 0.6474, 0.0568, 0.8312], ["O", 0.6827, 0.3486, 0.9641], ["O", 0.4758, 0.274, 0.8702], ["O", 0.1102, 0.2186, 0.6493], ["Ba", 0.0859, 0.6462, 0.8713], ["O", 0.8389, 0.8407, 0.5684], ["O", 0.5302, 0.5383, 0.579], ["O", 0.4314, 0.0023, 0.738], ["O", 0.1439, 0.5537, 0.7585], ["Ba", 0.882, 0.2645, 0.8286], ["O", 0.0968, 0.9923, 0.7648], ["O", 0.2344, 0.1473, 0.8084], ["Ba", 0.9042, 0.8252, 0.9261], ["O", 0.226, 0.5233, 0.651], ["O", 0.8669, 0.4869, 0.7995], ["O", 0.1524, 0.1602, 0.8699]]}, "structure_after_r2scan": {"lattice_angstrom": [[9.567, 5.524, 0.0], [-9.567, 5.524, 0.0], [0.0, 0.0, 51.362]], "sites_fractional": [["Ga", 0.026, 0.5092, 0.5467], ["Ga", 0.1677, 0.8403, 0.5439], ["Ga", 0.9819, 0.9852, 0.5435], ["Ga", 0.1773, 0.3473, 0.5518], ["Ga", 0.3191, 0.6557, 0.5452], ["Ga", 0.3265, 0.1585, 0.5452], ["Ga", 0.5028, 0.5075, 0.5434], ["Ga", 0.6854, 0.8344, 0.5461], ["Ga", 0.5017, 0.9997, 0.5486], ["Ga", 0.665, 0.3379, 0.5482], ["Ga", 0.8385, 0.687, 0.5465], ["Ga", 0.8441, 0.1713, 0.5484], ["N", 0.1707, 0.6794, 0.5313], ["N", 0.3399, 0.0011, 0.5329], ["N", 0.1572, 0.1607, 0.5359], ["N", 0.335, 0.5, 0.5326], ["N", 0.5033, 0.8278, 0.5377], ["N", 0.4969, 0.3329, 0.534], ["N", 0.669, 0.6658, 0.5315], ["N", 0.8295, 0.0066, 0.5316], ["N", 0.6704, 0.1707, 0.5365], ["N", 0.8432, 0.5095, 0.5388], ["N", 0.0043, 0.8348, 0.5308], ["N", 0.0071, 0.3361, 0.5343], ["Ga", 0.1667, 0.6681, 0.4945], ["Ga", 0.3346, 0.0002, 0.4955], ["Ga", 0.1648, 0.1669, 0.497], ["Ga", 0.3321, 0.4987, 0.4954], ["Ga", 0.5006, 0.8325, 0.4972], ["Ga", 0.4996, 0.3328, 0.4959], ["Ga", 0.6671, 0.6668, 0.4946], ["Ga", 0.8326, 0.0015, 0.4947], ["Ga", 0.6677, 0.167, 0.4974], ["Ga", 0.8355, 0.5019, 0.4974], ["Ga", 0.0006, 0.8333, 0.4942], ["Ga", 0.0014, 0.3328, 0.4966], ["N", 0.0, 0.5, 0.4832], ["N", 0.1667, 0.8333, 0.4832], ["N", 0.0, 0.0, 0.4832], ["N", 0.1667, 0.3333, 0.4832], ["N", 0.3333, 0.6667, 0.4832], ["N", 0.3333, 0.1667, 0.4832], ["N", 0.5, 0.5, 0.4832], ["N", 0.6667, 0.8333, 0.4832], ["N", 0.5, 0.0, 0.4832], ["N", 0.6667, 0.3333, 0.4832], ["N", 0.8333, 0.6667, 0.4832], ["N", 0.8333, 0.1667, 0.4832], ["Ga", 0.0, 0.5, 0.4451], ["Ga", 0.1667, 0.8333, 0.4451], ["Ga", 0.0, 0.0, 0.4451], ["Ga", 0.1667, 0.3333, 0.4451], ["Ga", 0.3333, 0.6667, 0.4451], ["Ga", 0.3333, 0.1667, 0.4451], ["Ga", 0.5, 0.5, 0.4451], ["Ga", 0.6667, 0.8333, 0.4451], ["Ga", 0.5, 0.0, 0.4451], ["Ga", 0.6667, 0.3333, 0.4451], ["Ga", 0.8333, 0.6667, 0.4451], ["Ga", 0.8333, 0.1667, 0.4451], ["N", 0.1667, 0.6667, 0.4327], ["N", 0.3333, 1.0, 0.4327], ["N", 0.1667, 0.1667, 0.4327], ["N", 0.3333, 0.5, 0.4327], ["N", 0.5, 0.8333, 0.4327], ["N", 0.5, 0.3333, 0.4327], ["N", 0.6667, 0.6667, 0.4327], ["N", 0.8333, 1.0, 0.4327], ["N", 0.6667, 0.1667, 0.4327], ["N", 0.8333, 0.5, 0.4327], ["N", 0.0, 0.8333, 0.4327], ["N", 1.0, 0.3333, 0.4327], ["Ga", 0.1667, 0.6667, 0.3946], ["Ga", 0.3333, 1.0, 0.3946], ["Ga", 0.1667, 0.1667, 0.3946], ["Ga", 0.3333, 0.5, 0.3946], ["Ga", 0.5, 0.8333, 0.3946], ["Ga", 0.5, 0.3333, 0.3946], ["Ga", 0.6667, 0.6667, 0.3946], ["Ga", 0.8333, 1.0, 0.3946], ["Ga", 0.6667, 0.1667, 0.3946], ["Ga", 0.8333, 0.5, 0.3946], ["Ga", 0.0, 0.8333, 0.3946], ["Ga", 1.0, 0.3333, 0.3946], ["N", 0.0, 0.5, 0.3821], ["N", 0.1667, 0.8333, 0.3821], ["N", 0.0, 0.0, 0.3821], ["N", 0.1667, 0.3333, 0.3821], ["N", 0.3333, 0.6667, 0.3821], ["N", 0.3333, 0.1667, 0.3821], ["N", 0.5, 0.5, 0.3821], ["N", 0.6667, 0.8333, 0.3821], ["N", 0.5, 0.0, 0.3821], ["N", 0.6667, 0.3333, 0.3821], ["N", 0.8333, 0.6667, 0.3821], ["N", 0.8333, 0.1667, 0.3821], ["Ga", 0.0, 0.5, 0.344], ["Ga", 0.1667, 0.8333, 0.344], ["Ga", 0.0, 0.0, 0.344], ["Ga", 0.1667, 0.3333, 0.344], ["Ga", 0.3333, 0.6667, 0.344], ["Ga", 0.3333, 0.1667, 0.344], ["Ga", 0.5, 0.5, 0.344], ["Ga", 0.6667, 0.8333, 0.344], ["Ga", 0.5, 0.0, 0.344], ["Ga", 0.6667, 0.3333, 0.344], ["Ga", 0.8333, 0.6667, 0.344], ["Ga", 0.8333, 0.1667, 0.344], ["N", 0.1667, 0.6667, 0.3315], ["N", 0.3333, 1.0, 0.3315], ["N", 0.1667, 0.1667, 0.3315], ["N", 0.3333, 0.5, 0.3315], ["N", 0.5, 0.8333, 0.3315], ["N", 0.5, 0.3333, 0.3315], ["N", 0.6667, 0.6667, 0.3315], ["N", 0.8333, 1.0, 0.3315], ["N", 0.6667, 0.1667, 0.3315], ["N", 0.8333, 0.5, 0.3315], ["N", 0.0, 0.8333, 0.3315], ["N", 1.0, 0.3333, 0.3315], ["H", 0.3333, 1.0, 0.3117], ["H", 0.1667, 0.1667, 0.3117], ["H", 0.3333, 0.5, 0.3117], ["H", 0.5, 0.8333, 0.3117], ["H", 0.6667, 0.6667, 0.3117], ["H", 0.6667, 0.1667, 0.3117], ["H", 0.8333, 0.5, 0.3117], ["H", 0.0, 0.8333, 0.3117], ["H", 1.0, 0.3333, 0.3117], ["Ga", 0.0041, 0.5033, 0.9988], ["Ga", 0.165, 0.8337, 0.0012], ["Ga", 0.9953, 0.9971, 1.0], ["Ga", 0.1696, 0.3362, 0.0011], ["Ga", 0.3324, 0.6681, 0.9999], ["Ga", 0.3345, 0.1685, 0.0066], ["Ga", 0.4985, 0.5005, 0.0001], ["Ga", 0.6619, 0.8285, 0.9997], ["Ga", 0.5043, 0.0011, 0.9993], ["Ga", 0.6728, 0.3335, 0.9997], ["Ga", 0.8277, 0.6602, 0.9986], ["Ga", 0.8343, 0.1649, 0.9993], ["N", 0.1676, 0.6691, 0.0132], ["N", 0.3364, 0.0013, 0.0122], ["N", 0.1655, 0.1651, 0.0131], ["N", 0.3343, 0.5021, 0.0126], ["N", 0.4987, 0.8345, 0.0129], ["N", 0.5038, 0.3342, 0.0128], ["N", 0.6648, 0.6645, 0.0127], ["N", 0.8289, 0.9967, 0.0125], ["N", 0.6689, 0.1664, 0.0121], ["N", 0.8368, 0.5001, 0.0124], ["N", 0.9953, 0.8303, 0.0118], ["N", 0.0009, 0.3343, 0.012], ["Ga", 0.1666, 0.6661, 0.0506], ["Ga", 0.3342, 0.9984, 0.0511], ["Ga", 0.1647, 0.1663, 0.0514], ["Ga", 0.3338, 0.5011, 0.0505], ["Ga", 0.5, 0.8333, 0.0504], ["Ga", 0.5027, 0.3355, 0.0512], ["Ga", 0.6671, 0.6671, 0.0503], ["Ga", 0.8318, 0.9993, 0.0502], ["Ga", 0.6673, 0.1666, 0.0502], ["Ga", 0.8347, 0.5008, 0.0501], ["Ga", 0.9982, 0.8322, 0.0501], ["Ga", 0.9994, 0.3339, 0.0501], ["N", 0.0, 0.5, 0.063], ["N", 0.1667, 0.8333, 0.063], ["N", 0.0, 0.0, 0.063], ["N", 0.1667, 0.3333, 0.063], ["N", 0.3333, 0.6667, 0.063], ["N", 0.3333, 0.1667, 0.063], ["N", 0.5, 0.5, 0.063], ["N", 0.6667, 0.8333, 0.063], ["N", 0.5, 0.0, 0.063], ["N", 0.6667, 0.3333, 0.063], ["N", 0.8333, 0.6667, 0.063], ["N", 0.8333, 0.1667, 0.063], ["Ga", 0.0, 0.5, 0.1011], ["Ga", 0.1667, 0.8333, 0.1011], ["Ga", 0.0, 0.0, 0.1011], ["Ga", 0.1667, 0.3333, 0.1011], ["Ga", 0.3333, 0.6667, 0.1011], ["Ga", 0.3333, 0.1667, 0.1011], ["Ga", 0.5, 0.5, 0.1011], ["Ga", 0.6667, 0.8333, 0.1011], ["Ga", 0.5, 0.0, 0.1011], ["Ga", 0.6667, 0.3333, 0.1011], ["Ga", 0.8333, 0.6667, 0.1011], ["Ga", 0.8333, 0.1667, 0.1011], ["N", 0.1667, 0.6667, 0.1136], ["N", 0.3333, 1.0, 0.1136], ["N", 0.1667, 0.1667, 0.1136], ["N", 0.3333, 0.5, 0.1136], ["N", 0.5, 0.8333, 0.1136], ["N", 0.5, 0.3333, 0.1136], ["N", 0.6667, 0.6667, 0.1136], ["N", 0.8333, 1.0, 0.1136], ["N", 0.6667, 0.1667, 0.1136], ["N", 0.8333, 0.5, 0.1136], ["N", 0.0, 0.8333, 0.1136], ["N", 1.0, 0.3333, 0.1136], ["Ga", 0.1667, 0.6667, 0.1517], ["Ga", 0.3333, 1.0, 0.1517], ["Ga", 0.1667, 0.1667, 0.1517], ["Ga", 0.3333, 0.5, 0.1517], ["Ga", 0.5, 0.8333, 0.1517], ["Ga", 0.5, 0.3333, 0.1517], ["Ga", 0.6667, 0.6667, 0.1517], ["Ga", 0.8333, 1.0, 0.1517], ["Ga", 0.6667, 0.1667, 0.1517], ["Ga", 0.8333, 0.5, 0.1517], ["Ga", 0.0, 0.8333, 0.1517], ["Ga", 1.0, 0.3333, 0.1517], ["N", 0.0, 0.5, 0.1642], ["N", 0.1667, 0.8333, 0.1642], ["N", 0.0, 0.0, 0.1642], ["N", 0.1667, 0.3333, 0.1642], ["N", 0.3333, 0.6667, 0.1642], ["N", 0.3333, 0.1667, 0.1642], ["N", 0.5, 0.5, 0.1642], ["N", 0.6667, 0.8333, 0.1642], ["N", 0.5, 0.0, 0.1642], ["N", 0.6667, 0.3333, 0.1642], ["N", 0.8333, 0.6667, 0.1642], ["N", 0.8333, 0.1667, 0.1642], ["Ga", 0.0, 0.5, 0.2023], ["Ga", 0.1667, 0.8333, 0.2023], ["Ga", 0.0, 0.0, 0.2023], ["Ga", 0.1667, 0.3333, 0.2023], ["Ga", 0.3333, 0.6667, 0.2023], ["Ga", 0.3333, 0.1667, 0.2023], ["Ga", 0.5, 0.5, 0.2023], ["Ga", 0.6667, 0.8333, 0.2023], ["Ga", 0.5, 0.0, 0.2023], ["Ga", 0.6667, 0.3333, 0.2023], ["Ga", 0.8333, 0.6667, 0.2023], ["Ga", 0.8333, 0.1667, 0.2023], ["N", 0.1667, 0.6667, 0.2147], ["N", 0.3333, 1.0, 0.2147], ["N", 0.1667, 0.1667, 0.2147], ["N", 0.3333, 0.5, 0.2147], ["N", 0.5, 0.8333, 0.2147], ["N", 0.5, 0.3333, 0.2147], ["N", 0.6667, 0.6667, 0.2147], ["N", 0.8333, 1.0, 0.2147], ["N", 0.6667, 0.1667, 0.2147], ["N", 0.8333, 0.5, 0.2147], ["N", 0.0, 0.8333, 0.2147], ["N", 1.0, 0.3333, 0.2147], ["H", 0.3333, 1.0, 0.2346], ["H", 0.1667, 0.1667, 0.2346], ["H", 0.3333, 0.5, 0.2346], ["H", 0.5, 0.8333, 0.2346], ["H", 0.6667, 0.6667, 0.2346], ["H", 0.6667, 0.1667, 0.2346], ["H", 0.8333, 0.5, 0.2346], ["H", 0.0, 0.8333, 0.2346], ["H", 1.0, 0.3333, 0.2346], ["O", 0.6658, 0.9409, 0.6909], ["Nb", 0.4496, 0.3412, 0.5926], ["Nb", 0.4984, 0.8436, 0.9448], ["Nb", 0.0224, 0.1894, 0.9475], ["Ba", 0.3227, 0.1241, 0.7642], ["Ba", 0.4833, 0.5231, 0.728], ["O", 0.5277, 0.2997, 0.9218], ["Ba", 0.404, 0.0484, 0.8329], ["O", 0.8251, 0.0953, 0.8806], ["O", 0.2743, 0.7901, 0.8008], ["O", 0.0568, 0.101, 0.9184], ["Ba", 0.0731, 0.0884, 0.6067], ["Nb", 0.6254, 0.4593, 0.9464], ["O", 0.1761, 0.3198, 0.9655], ["O", 0.5804, 0.3997, 0.7603], ["O", 0.1771, 0.5341, 0.5707], ["O", 0.9706, 0.8245, 0.8164], ["O", 0.0682, 0.3452, 0.8643], ["O", 0.2575, 0.3281, 0.5833], ["O", 0.8543, 0.1674, 0.9635], ["Nb", 0.0166, 0.9306, 0.8499], ["O", 0.9903, 0.0161, 0.965], ["O", 0.7478, 0.3973, 0.8781], ["O", 0.509, 0.792, 0.6429], ["O", 0.7819, 0.6862, 0.7192], ["O", 0.6588, 0.0561, 0.7376], ["O", 0.8849, 0.1697, 0.5827], ["O", 0.4645, 0.6849, 0.8175], ["O", 0.9933, 0.2889, 0.9189], ["O", 0.2955, 0.3456, 0.6909], ["Ba", 0.0177, 0.6802, 0.7765], ["O", 0.2598, 0.7653, 0.6187], ["O", 0.1761, 0.5261, 0.7036], ["Ba", 0.309, 0.3406, 0.8366], ["O", 0.4844, 0.4648, 0.965], ["O", 0.4727, 0.9821, 0.5843], ["Ba", 0.8487, 0.9755, 0.7294], ["O", 0.8869, 0.8133, 0.8737], ["O", 0.5363, 0.5101, 0.868], ["O", 0.1726, 0.8496, 0.9655], ["O", 0.6243, 0.8036, 0.9647], ["O", 0.7837, 0.6255, 0.9639], ["O", 0.6754, 0.5589, 0.9151], ["Ba", 0.1698, 0.6972, 0.6668], ["Nb", 0.1424, 0.3303, 0.6732], ["Nb", 0.0224, 0.4108, 0.7225], ["O", 0.3275, 0.8015, 0.924], ["O", 0.2548, 0.6745, 0.8538], ["Nb", 0.3002, 0.9276, 0.6026], ["O", 0.5212, 0.3393, 0.8172], ["O", 0.3405, 0.1459, 0.5812], ["O", 0.2892, 0.3647, 0.7664], ["O", 0.1629, 0.4697, 0.8069], ["O", 0.0172, 0.2564, 0.7427], ["O", 0.9112, 0.6237, 0.673], ["Ba", 0.6389, 0.8257, 0.8579], ["O", 0.496, 0.7655, 0.7353], ["O", 0.9092, 0.0072, 0.8335], ["Nb", 0.1563, 0.7048, 0.9446], ["O", 0.1659, 0.9026, 0.8615], ["Nb", 0.6356, 0.3488, 0.7904], ["Ba", 0.2612, 0.0458, 0.9042], ["O", 0.4442, 0.3574, 0.6269], ["Nb", 0.582, 0.3953, 0.8851], ["Ba", 0.5716, 0.9182, 0.7853], ["Nb", 0.0106, 0.1969, 0.8859], ["Ba", 0.7771, 0.266, 0.6121], ["Nb", 0.5009, 0.9224, 0.7222], ["O", 0.6101, 0.8998, 0.9164], ["O", 0.3282, 0.6852, 0.9646], ["Ba", 0.4101, 0.2087, 0.668], ["O", 0.8141, 0.9397, 0.78], ["O", 0.0447, 0.7078, 0.9188], ["Ba", 0.7193, 0.1994, 0.9209], ["O", 0.5226, 0.0027, 0.9629], ["O", 0.0195, 0.1945, 0.7938], ["O", 0.4131, 0.9236, 0.685], ["O", 0.037, 0.5392, 0.9639], ["O", 0.9756, 0.2715, 0.6936], ["O", 0.147, 0.8602, 0.5793], ["O", 0.6153, 0.4214, 0.6925], ["Nb", 0.2873, 0.655, 0.82], ["O", 0.6229, 0.1128, 0.646], ["Nb", 0.7956, 0.5514, 0.701], ["Nb", 0.9869, 0.9893, 0.7956], ["O", 0.626, 0.3397, 0.5838], ["Ba", 0.3494, 0.5847, 0.6128], ["Nb", 0.1259, 0.3548, 0.7741], ["O", 0.5625, 0.1561, 0.7878], ["Nb", 0.5629, 0.9436, 0.6631], ["O", 0.8886, 0.4722, 0.7219], ["O", 0.2742, 0.0218, 0.6296], ["O", 0.6069, 0.0022, 0.8337], ["O", 0.6792, 0.3379, 0.9641], ["O", 0.4376, 0.222, 0.8728], ["O", 0.1015, 0.181, 0.652], ["Ba", 0.0107, 0.6198, 0.8709], ["O", 0.8411, 0.8409, 0.5685], ["O", 0.5227, 0.5277, 0.5793], ["O", 0.3655, 0.9416, 0.7392], ["O", 0.1001, 0.5018, 0.7563], ["Ba", 0.8414, 0.2145, 0.8289], ["O", 0.0543, 0.949, 0.765], ["O", 0.1806, 0.091, 0.8119], ["Ba", 0.842, 0.8174, 0.9263], ["O", 0.1725, 0.4716, 0.6496], ["O", 0.8272, 0.4445, 0.7987], ["O", 0.1172, 0.1184, 0.8698]]}, "definitions": "The barrier for holes is the channel's valence edge less the insulator's, and that for electrons is the insulator's conduction edge less the channel's. By our own rule, the glass's valence edge passes over one filled level for every 20 anions, which in oxides usually puts it 0.2 to 0.7 eV under the highest, and with nitrogen can put it further. Its conduction edge passes over up to as many empty levels that are spread over fewer than ten atoms.", "run_times": ["r²SCAN and HSE06 on the channel's crystal (4 atoms): 11 s on 16 vCPUs (Intel Xeon).", "melt, quench and vibrations of the glass with PET-MAD, 6 runs (99 atoms): 798 to 854 s each on 4 vCPUs (Intel Xeon).", "r²SCAN relaxation of the glass in the DFT code, 6 runs (99 atoms): 223 to 565 s each on 16 vCPUs (AMD EPYC, Intel Xeon).", "levels of the glass in the DFT code, once with HSE06 and twice with dielectric-dependent PBE0, 6 runs (99 atoms): 381 to 558 s each on 16 vCPUs (AMD EPYC, Intel Xeon).", "melt and quench of the insulator on the channel with PET-MAD, 10 runs (276 atoms): 1,013 to 7,109 s each on 16 vCPUs (AMD EPYC).", "r²SCAN relaxation of the stack in the DFT code, 10 runs (366 atoms): 547 to 914 s each on 16 vCPUs (AMD EPYC)."]}